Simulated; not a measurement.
{"formula": "Pd8GaTe2", "space_group": "C2/m", "property": "plasma frequency and Fermi velocity", "method": {"name": "r²SCAN", "program": "The DFT code and BoltzTraP2 26.3.1", "known_error": "In our tests on 28 metals, its plasma frequencies missed the measured ones by 13% in the median and were mostly too high, most of all in the magnets Fe and FeSn, at 1.7 and 2.6 times the measured."}, "notes": ["BoltzTraP2 interpolated the bands from 2577 irreducible k-points. The sums over the Fermi surface are at 300 K, without spin–orbit coupling. The plasma frequency is Drude's, unscreened. All electrons are taken to have one mean free path λ, which isn't calculated. Correlations that make electrons heavier are left out."], "values": {"plasma_frequency_eV": 3.65, "rms_fermi_velocity_1e5_m_per_s": 4.81, "resistivity_times_mean_free_path_1e-16_ohm_m2": 18.8, "lowest_plasma_frequency_eV": 3.18, "highest_plasma_frequency_eV": 3.87, "resistivity_times_mean_free_path_along_best_axis_1e-16_ohm_m2": 17.0, "resistivity_times_mean_free_path_along_worst_axis_1e-16_ohm_m2": 23.4}, "structure": {"cell": {"a": 14.261, "b": 4.259, "c": 6.613, "beta": 114.29}, "sites": [["Pd", "4i", 0.0843, 0, 0.431], ["Pd", "4i", 0.1694, 0, 0.9422], ["Pd", "4i", 0.3167, 0, 0.728], ["Pd", "4i", 0.4709, 0, 0.1805], ["Ga", "2a", 0, 0, 0], ["Te", "4i", 0.3271, 0, 0.3319]], "relaxed_in": "r²SCAN", "starting_structure": "a calculated one from the Alexandria database"}, "ground_state": {"method": "r²SCAN", "program": "dft", "energy_above_hull_meV_per_atom": 20, "magnetic_order": "none"}, "notes_on_the_results": {"notes": ["The plasma frequency is 3.87 eV along b, 3.85 at 10° from the normal to the ab plane and 3.18 at 10° from a, with a root mean square of 3.65. On their own k-mesh, these sums have 0.37 states per eV and atom at the Fermi level.", "The resistivity times λ is 17.0 × 10⁻¹⁶ Ω m² at 12° from the normal to the ab plane, 17.2 along b and 23.4 at 12° from a, with a harmonic mean of 18.8."]}, "run_times": {"this_property": ["r²SCAN single point with band energies, 9 runs (11 atoms, 243 k-points): from 16 s (bands at 121 k-points) to 30 s (bands at 859 k-points) on 16 vCPUs (AMD EPYC), summing to 3.7 min.", "BoltzTraP2, band interpolation and Boltzmann transport, 4 runs (11 atoms, 5 bands): from 3 s (121 irreducible k-points) to 37 s (2,577 irreducible k-points) on 4 vCPUs (AMD EPYC), summing to 48 s.", "Together these used 62 vCPU-minutes."]}}